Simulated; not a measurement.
{"step": "AlCl3I* → AlCl2I* + Cl*", "face": "Al₃Ta(110)", "about": "Part of a network of reactions for the thermal atomic layer deposition of Al3Ta on itself. The slab was cut from the crystal at rev-vdW-DF2's lattice (a = 3.846, c = 8.550 Å), and is 8.1 Å thick, with its lowest 57% of atoms held and Al outermost. In rev-vdW-DF2 it had the lowest surface energy of 23 endings of 9 low-index faces that aren't polar, each in its smallest cell, at chemical potentials midway between those of the film's equilibria with its two neighbouring solids. In rev-vdW-DF2's tests of this slab with Cl, CO and an adatom, a finer k-mesh than the energies' moved an energy of adsorption by up to 0.01 eV (0.7%), a wider cell (where the site was the same) by 0.01 eV (0.6%), and more held layers by 0.04 eV (2.3%), where the percentages are of those energies' mean size.", "method": "Plane-wave PAW DFT in our DFT code. rev-vdW-DF2 made the structures and vibrations, from starts that learned potentials proposed, and r²SCAN+rVV10, optB88-vdW and RPBE are single points on those structures. optB88-vdW is close kin to rev-vdW-DF2, so their agreement shows little, and RPBE has no dispersion, so it binds large fragments too weakly. A star marks what is adsorbed. Each fragment is alone in its cell on a clean face, where a film that grows is crowded and rough. Energies are electronic, with no zero-point energy unless they say so. The slab is Al66Ta18, with its lowest 48 atoms held, in a cell of 1.40 nm² by 27.5 Å, with a dipole correction. Its k-mesh is 2×2 shifted for structures and 3×3 for energies, which are extrapolated from a Gaussian smearing of 0.2 eV. Each energy had a search for lower electronic states. rev-vdW-DF2's also tested for a magnet, and the other methods have spin only where it found one. Wavenumbers are with the slab held still, so by the reduced mass the stretch of a bond to one of its atoms is too low, by up to about half where that atom is much the lighter. Reactants and products are each at their lowest found, and apart, from runs that aren't among those timed here. Atoms count as bonded within 1.22 times the sum of their covalent radii plus 0.1 Å, and hollows of different stacking aren't told apart.", "search": "The learned potential PET-MAD began 18 scans and 40 guesses with the bonds half made, and refined the lowest, which it also tried at 24 other places. Another learned potential climbed from 32 copies of the lowest tops. A second search began from a low pose of AlCl3I* that DFT had relaxed, and DFT also tried pulling that apart. DFT tried 4 of the lowest paths, and a lower one may exist. Moves between sites and conformers are taken to be faster than the step. One calculator jumped between all these structures, which is the likely cause of any warning on its trajectory's energy.", "known_errors": ["Against 15 barriers of small molecules on Ru, Rh, Ir and NiAl, derived from measurements (three are those of functionals that match molecular beams, one of them RPBE), the mean absolute error was 0.41 eV (46% of the mean size) in rev-vdW-DF2, 0.50 (55%) in r²SCAN+rVV10, 0.35 (39%) in optB88-vdW and 0.16 (18%) in RPBE. On average rev-vdW-DF2 put the 7 from the gas 0.56 eV (77%) too low, the 5 splittings on the surface 0.29 eV (31%) too low and the 3 recombinations 0.28 eV (22%) too high. In rev-vdW-DF2, 29 differences between them of over 0.2 eV (0.87 on average) were 58% off, and 86% had the right sign. So rev-vdW-DF2 missed our pass mark (0.2 eV and 25%, with differences under 50% off and 85% right in sign). RPBE met it. Trends between faces are barely tested. No measured case had a halogen, a precursor or a large ligand, or was on Mo or a silicide.", "In all 26 whole reactions that were checked against tabulated enthalpies (of metal halides, carbonyls and RuO₄), all four methods put the way from the gaseous precursor to the film too far uphill, by a mean 1.6 to 1.9 eV a molecule (47% to 57% of the mean size). Their spread doesn't show this error, and how it's shared among the steps is unknown.", "A random 162 steps were searched again on PET-MAD alone, about three times as hard and from another seed. In rev-vdW-DF2 its top was over 0.1 eV lower (about 14% of a typical barrier) in 24, and that much higher in 11. Only 10 of the lower ones were converged saddles that lead to the products, and those were at most 0.5 eV lower.", "As a test of the program alone, VASP made r²SCAN+rVV10 single points on the same structures for 1099 steps of smaller fragments without spin. Its barriers differed from our DFT code's by a mean 0.004 eV (0.6% of their mean size), and by at most 0.03."], "outcome": "On the lowest proposed path DFT found no saddle, and its start relaxed straight to the products. The top is no stationary point: DFT relaxed it with its reacting coordinates held where PET-MAD's path was highest, and with springs on any other bond within the adsorbate that was about to part. Its distances from the slab were held too, as a first relaxation slid away from that point or was otherwise unsound.", "reaction_energy_eV": {"rev-vdW-DF2": -0.21, "r²SCAN+rVV10": -0.23, "optB88-vdW": -0.24, "RPBE": -0.36, "range": "0.15 eV, 58% of their mean size (0.03 eV without RPBE)", "signs": "agree"}, "in_rev-vdW-DF2": {"apart": {"AlCl3I*": "Al to 4 Al and 1 Ta; Cl to 1 Al (×3); I to 1 Al", "AlCl2I*": "Al to 4 Al and 1 Ta; Cl to 1 Al (×2)", "Cl*": "Cl to 2 Al"}, "along_the_path": {"top": {"eV_against_the_top_on_the_structures_mesh": 0.0, "parting_Al1–Cl2_Å": 2.71, "bonded": "Al to 1 Al; Cl to 1 Al (×2); I to 1 Al"}, "after": {"eV_against_the_top_on_the_structures_mesh": -0.43, "parting_Al1–Cl2_Å": 4.67, "bonded": "Al to 1 Al; Cl to 2 Al; Cl to 1 Al; I to 1 Al"}}, "at_the_top": {"bonds_to_the_slab_Å": {"Al1–Al(s)": [2.58], "Cl2–Al(s)": [2.23], "Cl3–Al(s)": [2.37], "I5–Al(s)": [2.78]}, "own_bonds_Å": {"Al1–Cl2": 2.71, "Al1–Cl3": 2.24, "Al1–Cl4": 2.13, "Al1–I5": 2.8}, "bader_charge_e": -1.73, "bader_charges_e": {"Al1": 1.46, "Cl2": -0.84, "Cl3": -0.88, "Cl4": -0.79, "I5": -0.69}, "work_function_eV": {"clean": 4.01, "with_it": 5.19}, "largest_move_of_a_slab_atom_Å": 0.2, "wavenumbers_cm-1": "17i 25 36 51 76 79 82 92 124 139 199 225 269 360 491", "structure_Å": "Al1 0.00 0.00 2.53; Cl2 -2.68 0.39 2.41; Cl3 2.24 0.07 2.45; Cl4 -0.19 0.73 4.53; I5 -0.55 -2.73 2.76; Al(s) -0.21 0.65 0.04; Al(s) -2.93 0.61 0.20; Al(s) 2.52 0.56 0.15; Al(s) -0.18 -3.56 0.13"}}, "notes": ["Another path has a saddle in rev-vdW-DF2, at +0.15 eV from this top."], "run_times": ["a search for a fragment's poses with the learned potential PET-MAD (89 atoms): 338 s on 16 vCPUs (AMD EPYC).", "a search for a step's saddles with the learned potential PET-MAD, 2 runs (89 atoms): 754 to 2,763 s each on 16 vCPUs (Intel Xeon, Intel Xeon 6975P-C).", "rev-vdW-DF2 search for a saddle and its ends in our DFT code, with the learned potential PET-MAD choosing the steps, 4 runs (89 atoms): 502 to 1,786 s each on 16 vCPUs (AMD EPYC 9755, Intel Xeon).", "rev-vdW-DF2 relaxation of a slab in our DFT code (84 atoms): 35 s on 16 vCPUs (AMD EPYC).", "rev-vdW-DF2 single point on a slab in our DFT code, with a search for lower electronic states, 3 runs (84 to 89 atoms): 17 to 590 s each on 16 vCPUs (AMD EPYC, AMD EPYC 9755).", "r²SCAN+rVV10 single point on a slab in our DFT code, with a search for lower electronic states, 2 runs (84 to 89 atoms): 101 to 301 s each on 16 vCPUs (AMD EPYC, AMD EPYC 9755).", "optB88-vdW single point on a slab in our DFT code, with a search for lower electronic states, 2 runs (84 to 89 atoms): 38 to 122 s each on 16 vCPUs (AMD EPYC, AMD EPYC 9755).", "RPBE single point on a slab in our DFT code, with a search for lower electronic states, 2 runs (84 to 89 atoms): 43 to 90 s each on 16 vCPUs (AMD EPYC, AMD EPYC 9755).", "searches for saddles and their ends with a learned potential, and not DFT (89 atoms): 7 s on one shared H100.", "rev-vdW-DF2 relaxation of a held top in our DFT code, with the learned potential PET-MAD choosing the steps (89 atoms): 80 s on 16 vCPUs (AMD EPYC 9755).", "rev-vdW-DF2 force constants of an adsorbate by finite differences in our DFT code (89 atoms): 761 s on 16 vCPUs (AMD EPYC 9755)."]}